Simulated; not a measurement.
{"formula": "SrHfO3", "space_group": "R-3c", "property": "relaxed structure and formation energy", "method": {"name": "r²SCAN", "program": "dft", "known_error": "On oxides and halides in our tests, it missed measured formation enthalpies by 0.07 eV per atom and volumes by 1% on average. Its competing phases and elements may have used any of our builds. Put on one zero, their energies agreed within 0.13 meV per atom in nine of ten, but about one magnetic run in fifty ended in another state."}, "notes": ["The values with spin–orbit coupling rest on a further run, with no atom moved. All the others leave it out.", "The hull is built from a list of measured and predicted phases of these elements, in the same method. Most of those were relaxed by a learned potential and then loosely by DFT, which in a few left the potential's cell as it was.", "In our tests the cohesive energies of 22 transition metals missed by 0.4 eV per atom on average, and a compound carries its elements' errors in proportion.", "The formation energy is relative to fcc Sr (ferromagnetic in r²SCAN, unlike the real metal; the moments lower that metal by about 8 meV per Sr atom), hcp Hf and O₂ molecules.", "The gap in r²SCAN is typically 20 to 30% too narrow, by our tests."], "caution": "Some of these results are doubtful; see the notes after them.", "values": {"formation_energy_eV_per_atom": -3.647, "energy_above_hull_meV_per_atom": 0, "cohesive_energy_eV_per_atom": 6.98, "band_gap_eV": 4.72, "gap_is_direct": true, "least_direct_gap_eV": 4.72, "density_g_per_cm3": 7.61, "volume_Å3_per_atom": 13.7, "magnetic_order": "none", "formation_energy_with_spin_orbit_eV_per_atom": -3.645, "band_gap_with_spin_orbit_eV": 4.62, "least_direct_gap_with_spin_orbit_eV": 4.62, "dimensions_of_bonding": 3, "is_polar": false, "nearest_neighbours_Å": {"Hf–O": 2.08, "Sr–O": 2.54}, "neighbours": {"Sr": "9 O (3 at 2.54 and 6 at 2.91 Å) [3 more O at 3.26 Å]", "Hf": "6 O at 2.08 Å [HfO₆ octahedron]", "O": "2 Hf at 2.08 Å (160° apart) and 3 Sr (1 at 2.54 and 2 at 2.91 Å)"}, "shortest_distances_of_other_pairs_Å": {"Sr–Hf": 3.53}, "lowest_mixture_of_other_formulas": [{"formula": "Sr4Hf3O10", "space_group": "Cmce", "share_of_atoms": 0.773, "formation_energy_eV_per_atom": -3.562, "structure_is_from": "the Materials Project"}, {"formula": "Sr2Hf7O16", "space_group": "R-3", "share_of_atoms": 0.227, "formation_energy_eV_per_atom": -3.738, "structure_is_from": "the Materials Project"}], "energy_above_that_mixture_meV_per_atom": -44}, "measured": ["Measured on SrHfO3 (cubic perovskite, Pm-3m): band gap 6.1 eV.", "Measured on SrHfO3 (Pnma): band gap 6.1 eV (film, spectroscopic ellipsometry).", "Measured on SrHfO3 (orthorhombic perovskite, Pnma): density 7.6 g/cm³.", "Measured on SrHfO3 (Pnma): formation enthalpy -426.26 kcal/mol (298 K).", "Measured on SrHfO3 (monoclinic): formation enthalpy -1827 kJ/mol."], "structure": {"cell": {"a": 5.8, "c": 14.106}, "sites": [["Sr", "6a", 0, 0, 0.25], ["Hf", "6b", 0, 0, 0], ["O", "18e", 0.4371, 0, 0.25]], "relaxed_in": "r²SCAN", "before_relaxation": {"source": "a calculated one from the Open Quantum Materials Database", "space_group": "R-3c", "cell": {"a": 5.788, "c": 14.087}, "sites": [["Sr", "6a", 0, 0, 0.25], ["Hf", "6b", 0, 0, 0], ["O", "18e", 0.4378, 0, 0.25]]}}, "notes_on_the_results": {"notes": ["A learned potential took the relaxation's first steps, and DFT finished it. Its relaxation looked for no distortion of lower symmetry, except any that an order of spins or orbitals brings. A separate calculation of its harmonic phonons, in the same method, gave an imaginary mode. That may mean that the crystal would distort at 0 K. These values are for the structure as given.", "Through its 9 O, Sr shares faces with 2 Hf, edges with 6 Sr and 6 Hf, and corners with 6 Sr. Through its 6 O, Hf shares faces with 2 Sr, edges with 6 Sr, and corners with 6 Hf (Hf–O–Hf 160°).", "Another structure of this formula, one from the Materials Project in space group Pnma, lies 5 meV per atom below the crystal, which counts as a tie, and has nearly the same volume.", "No moments survive from a start with parallel spins.", "The band gap is direct, at Γ."]}, "run_times": {"relaxation_and_ground_state": ["The learned potential PET-MAD, first guess at the structure, which DFT may not use (10 atoms): 20 s on 4 vCPUs (AMD EPYC).", "r²SCAN single point, 3 runs (10 atoms): from 5 s (50 k-points) to 11 s (7×7×7 k-mesh) on 4 vCPUs (AMD EPYC), summing to 24 s.", "r²SCAN relaxation (10 atoms, 4×4×4 k-mesh, 5 steps): 9 s on 4 vCPUs (AMD EPYC).", "r²SCAN single point with band energies, 2 runs (10 atoms, 4×4×4 k-mesh): 8 s (bands at 19 k-points) and 12 s (bands at 60 k-points) on 4 vCPUs (AMD EPYC).", "r²SCAN+SOC single point with band energies (10 atoms, 50 k-points, bands at 10 k-points): 15 s on 4 vCPUs (AMD EPYC).", "Together these used 5.9 vCPU-minutes."]}}